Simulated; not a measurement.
{"formula": "AcRuIrSi2", "space_group": "I-4m2", "property": "band gap", "method": {"name": "HSE06, without phonons or spin–orbit coupling", "program": "dft", "known_error": "In our tests HSE06 closed several narrow gaps, of up to 0.3 eV, and an optical one of 0.75 eV. A zero can also be false where the real crystal has a lower symmetry."}, "values": {"band_gap_eV": 0.0, "band_gap_with_spin_orbit_eV": null}, "structure": {"cell": {"a": 4.211, "c": 10.672}, "sites": [["Ac", "2a", 0, 0, 0], ["Ru", "2c", 0, 0.5, 0.25], ["Ir", "2d", 0, 0.5, 0.75], ["Si", "4e", 0, 0, 0.3562]], "relaxed_in": "r²SCAN", "starting_structure": "a calculated one from the Alexandria database"}, "ground_state": {"method": "r²SCAN", "program": "dft", "energy_above_hull_meV_per_atom": 0, "band_gap_eV": 0.0, "band_gap_with_spin_orbit_eV": 0.0, "magnetic_order": "none"}, "notes_on_the_results": {"notes": ["HSE06 with spin–orbit coupling wasn't run, since so plain a metal would have no gap with it either."]}, "run_times": {"this_property": ["HSE06 single point with band energies (5 atoms, 147 k-points, bands at 6 k-points): 20 s on 16 vCPUs (Intel Xeon)."]}}